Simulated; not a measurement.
{"formula": "Na2MgMnO4", "space_group": "P2/m", "property": "orbital make-up of the electronic states", "method": {"name": "r²SCAN+U (U = 1.7 eV on Mn), with Löwdin's projections of the states", "program": "our DFT code", "known_error": "In our tests on eleven compounds of Cr to Ni, VASP's U, which acts on other orbitals than our DFT code's, gave the d states 1 to 9 points more of the valence edge, in one made the lowest empty state another band's, and moved the d states' centre up by up to 0.4 eV and the anion's p down by up to 0.6 in the five where those were compared, while another choice of orbitals often changes a share by 10 to 60% of itself."}, "notes": ["Our DFT code projects the states on free atoms' orbitals, made orthogonal by Löwdin's method, and our own script averages over energy, so counts and shares are approximate.", "A shell's centre is the mean energy of the middle 80% of its filled states, over all its element's atoms, and its marks are the means around their 10% and 90% points. Its count includes its share of the bonds, so a formally empty shell has one too.", "What a shell has below the lowest energy that is counted, as in the 2s bands of N, O and F, is left out, so its count can be short.", "Energies are from the valence-band top, and states are counted down to −12 eV. A shell may have gaps between its marks, so its centre is a mean and needn't be a level. Weight in a distant band can pull a mark far out, and the centre too.", "The U lowers the filled states of the shell that it acts on and raises the empty ones, so these figures depend on its size.", "The shares of the highest filled and the lowest empty state are means over any states that are degenerate with them. Those within 0.3 eV can differ, since a flatter band nearby can outweigh that state.", "The rest of the states lies in shells that aren't named, such as most elements' outer s, or in no orbital, as between the atoms. Most metals' empty p shells aren't projected on, so their neighbours' counts and shares take in part of that weight.", "The remaining notes are on the crystal's structure and ground state.", "In our tests on oxides, the gap in r²SCAN with a U missed measured ones by 0.5 eV on average, and was about as often too wide as too narrow.", "r²SCAN+U can choose the wrong magnetic order, or give one to a crystal that really has none."], "values": {"filled_shells": {"Mn 3d": {"electrons_per_atom": 4.8, "centre_eV": -3.94, "lower_mark_eV": -5.6, "upper_mark_eV": -1.5}, "O 2p": {"electrons_per_atom": 5.2, "centre_eV": -2.33, "lower_mark_eV": -4.5, "upper_mark_eV": -0.6}}, "shares_within_0.3_eV_of_the_valence_band_top_percent": {"O 2p": 92, "Mn 3d": 7, "the rest": 2}, "shares_within_0.3_eV_of_the_conduction_band_bottom_percent": {"Mn 3d": 53, "O 2p": 39, "the rest": 8}, "shares_of_the_highest_filled_state_percent": {"O 2p": 89, "Mn 3d": 10, "the rest": 1}, "shares_of_the_lowest_empty_state_percent": {"Mn 3d": 55, "O 2p": 34, "the rest": 11}}, "structure": {"cell": {"a": 5.162, "b": 2.962, "c": 5.553, "beta": 107.83}, "sites": [["Na", "1a", 0, 0, 0], ["Na", "1e", 0.5, 0.5, 0], ["Mg", "1f", 0, 0.5, 0.5], ["Mn", "1g", 0.5, 0, 0.5], ["O", "2m", 0.2543, 0, 0.6971], ["O", "2n", 0.2858, 0.5, 0.3039]], "relaxed_in": "r²SCAN+U (U = 1.7 eV on Mn)", "starting_structure": "a calculated one, made by putting other elements into a structure from the Materials Project or the Crystallography Open Database and relaxing it with the learned potential PET-OMat"}, "ground_state": {"method": "r²SCAN+U", "program": "our DFT code", "energy_above_hull_meV_per_atom": 0, "magnetic_order": "antiferromagnetic"}, "run_times": {"this_property": ["Our DFT code, r²SCAN+U single point with density of states (16 atoms, 108 k-points, 1,197-point k-mesh for the density of states, spin-polarised): 50 s on 16 vCPUs (Intel Xeon)."]}}